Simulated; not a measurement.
{"formula": "NiIrCu2", "space_group": "P4mm", "property": "Bader charges", "method": {"name": "r²SCAN, with Bader's analysis of the density", "program": "our DFT code", "known_error": "In our tests on over 100 crystals, our DFT code's and VASP's mean charges of an element differed by 0.01 e in the median, and by about 0.3 e at most, in perchlorates, where our DFT code's match a calculation with all the electrons."}, "notes": ["Sites are numbered by element in the order of the structure's list, and are given only where an element's atoms differ by 0.05 e or more.", "A Bader charge is not an oxidation state: in a salt it's usually smaller, and in an alloy it also counts how the atoms share the space.", "Our own script averages the atoms' charges, and gives any maximum of the density on a bond between two like atoms of a non-metal or metalloid to those atoms.", "Electrons between the atoms, as in an electride, count as an atom's unless the density has a maximum there.", "The values leave out spin–orbit coupling.", "The remaining notes are on the crystal's structure and ground state.", "The magnetic orders were compared without spin–orbit coupling, which is strong on Ir, and can change which is lowest.", "r²SCAN can give a metal moments that are too large, or that the real one lacks, and can choose the wrong order."], "caution": "The crystal's structure or ground state is in some doubt; see the notes after the results.", "values": {"mean_charges_e": {"Ni": 0.16, "Ir": -0.32, "Cu": 0.08}, "charges_of_unlike_sites_e": {"Cu1": 0.16, "Cu2": 0.0}, "mean_basin_volumes_Å3": {"Ni": 10.4, "Ir": 15.7, "Cu": 11.1}}, "structure": {"cell": {"a": 2.654, "c": 6.857}, "sites": [["Ni", "1a", 0, 0, 0], ["Ir", "1b", 0.5, 0.5, 0.2491], ["Cu", "1a", 0, 0, 0.5202], ["Cu", "1b", 0.5, 0.5, 0.7606]], "relaxed_in": "r²SCAN", "starting_structure": "a calculated one from the Alexandria database"}, "ground_state": {"method": "r²SCAN", "program": "our DFT code", "energy_above_hull_meV_per_atom": 83, "magnetic_order": "ferromagnetic", "kind_of_order_is_decided_in_this_method": false}, "notes_on_the_results": {"notes": ["The remaining notes are on the crystal's structure and ground state.", "The magnetic order is undecided, since the lowest states are too close to rank with confidence."]}, "run_times": {"this_property": ["Our DFT code, r²SCAN single point with Bader charges (4 atoms, 4,332 k-points, spin-polarised): 3.9 min on 4 vCPUs (Intel Xeon)."]}}